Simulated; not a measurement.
{"formula": "Tl2PoBr6", "space_group": "P2_1/c", "property": "relaxed structure and formation energy", "method": {"name": "r²SCAN+rVV10", "program": "our DFT code", "known_error": "On compounds with a large volume per atom in our tests, it missed measured formation enthalpies by 0.06 eV per atom and volumes by 1.7% on average."}, "notes": ["A learned potential took the relaxation's first steps, and DFT finished it. No distortion of lower symmetry was looked for, except any that an order of spins or orbitals brings, so the crystal may be unstable against one.", "The values with spin–orbit coupling rest on a further run, with no atom moved. All the others leave it out. In our tests on six compounds, our DFT code and VASP differed by 0.01 eV per atom on average in the coupling's effect on the formation energy.", "The hull is built from a list of measured and predicted phases of these elements, in the same method. Most of those were relaxed by a learned potential and then loosely by DFT, which in a few left the potential's cell as it was.", "Without spin–orbit coupling, which lowers free atoms of Tl, Pb, Bi and Po, the cohesive energy is too high.", "The density takes Po's mass number as 209.", "A label such as Br1 counts that element's sites, in the structure's order.", "Nearly all the compounds of Po from which the hull is built are copies of like elements' compounds, so a missing competing phase is likelier than usual.", "Polonium has no stable isotope, so this crystal is radioactive.", "Without spin–orbit coupling, the gap in r²SCAN+rVV10 of a compound of Pb, Bi or Po can be far wider than the real one, as it is in PbTe and Bi₂Te₃.", "With spin–orbit coupling a gap in r²SCAN+rVV10 is usually too narrow, so it needn't be nearer the real one than the gap without."], "values": {"formation_energy_eV_per_atom": -0.765, "energy_above_hull_meV_per_atom": 0, "cohesive_energy_eV_per_atom": 2.55, "band_gap_eV": 2.66, "gap_is_direct": false, "least_direct_gap_eV": 2.8, "density_g_per_cm3": 6.03, "volume_Å3_per_atom": 33.6, "magnetic_order": "none", "formation_energy_with_spin_orbit_eV_per_atom": -0.674, "band_gap_with_spin_orbit_eV": 1.76, "least_direct_gap_with_spin_orbit_eV": 1.87, "dimensions_of_bonding": 3, "is_polar": false, "nearest_neighbours_Å": {"Po–Br": 2.77, "Tl–Br": 3.34}, "neighbours": {"Tl": "8 Br at 3.34 to 3.60 Å [1 more Br at 4.07 Å]", "Po": "6 Br at 2.77 Å [PoBr₆ octahedron]", "Br1": "1 Po at 2.77 Å and 2 Tl at 3.34 and 3.37 Å", "Br2": "1 Po at 2.77 Å and 3 Tl (1 at 3.40, 1 at 3.55 and 1 at 3.60 Å)", "Br3": "1 Po at 2.77 Å and 3 Tl (1 at 3.35, 1 at 3.52 and 1 at 3.56 Å)"}, "lowest_mixture_of_other_formulas": [{"formula": "PoBr4", "space_group": "Pnnm", "share_of_atoms": 0.556, "formation_energy_eV_per_atom": -0.515, "structure_is_by_analogy": true}, {"formula": "TlBr", "space_group": "Pm-3m", "share_of_atoms": 0.444, "formation_energy_eV_per_atom": -0.954, "structure_is_from": "the Materials Project"}], "energy_above_that_mixture_meV_per_atom": -55}, "structure": {"cell": {"a": 7.338, "b": 7.716, "c": 12.879, "beta": 123.98}, "sites": [["Tl", "4e", 0.2768, 0.0743, 0.7519], ["Po", "2a", 0, 0, 0], ["Br", "4e", 0.1813, 0.0035, 0.255], ["Br", "4e", 0.2325, 0.6991, 0.0319], ["Br", "4e", 0.3448, 0.202, 0.0376]], "relaxed_in": "r²SCAN+rVV10", "before_relaxation": {"source": "a guess, made by putting other elements into another crystal's structure, with its cell estimated from like compounds, by learned potentials and a fit to DFT's volumes", "space_group": "P2_1/c", "cell": {"a": 7.393, "b": 8.091, "c": 12.69, "beta": 122.14}, "sites": [["Tl", "4e", 0.2813, 0.0847, 0.7491], ["Po", "2a", 0, 0, 0], ["Br", "4e", 0.172, 0.0121, 0.2546], ["Br", "4e", 0.2214, 0.7061, 0.0357], ["Br", "4e", 0.3483, 0.1822, 0.0363]]}}, "notes_on_the_results": {"notes": ["Through its 8 Br, Tl shares a face with 1 Po, edges with 4 Tl and 2 Po, and corners with 6 Tl and 1 Po. Through its 6 Br, Po shares faces with 2 Tl, edges with 4 Tl, and corners with 2 Tl.", "The formation energy is relative to hcp Tl, simple cubic Po and solid Br₂.", "Another structure of this formula, one built by analogy with a form of Tl₂TeBr₆, in space group P4/mnc, lies 8 meV per atom above the crystal.", "The relaxed crystal is itself among the listed phases, one built by analogy with a form of Tl₂ThBr₆.", "No moments survive from a start with parallel spins.", "The band gap is indirect, from a point near k = (0, 0.29, 0) to the zone-boundary point k = (0.5, 0, 0). The least direct gap lies at the zone-boundary point k = (0.5, 0, 0). Here k is in the reciprocal axes of the conventional cell."]}, "run_times": {"relaxation_and_ground_state": ["The learned potential PET-MAD, first guess at the structure, which DFT may not use (18 atoms): 9 s on 4 vCPUs (AMD EPYC).", "Our DFT code, r²SCAN+rVV10 single point (18 atoms, 18 k-points, spin-polarised): 40 s on 16 vCPUs (Intel Xeon).", "Our DFT code, r²SCAN+rVV10 single point (18 atoms, 12 k-points): 37 s on 4 vCPUs (Intel Xeon).", "Our DFT code, r²SCAN+rVV10 relaxation, 2 runs (18 atoms): 61 s (72 k-points, 2 steps) and 2.8 min (18 k-points, 17 steps) on 16 vCPUs (Intel Xeon).", "Our DFT code, r²SCAN+rVV10 single point with band energies, 3 runs (18 atoms, 18 k-points): from 20 s (bands at 54 k-points) to 37 s (bands at 25 k-points) on 16 vCPUs (Intel Xeon), summing to 78 s.", "Our DFT code, r²SCAN+rVV10+SOC single point with band energies, 2 runs (18 atoms, 12 k-points): 1.7 min (bands at 14 k-points) and 24 min (with a search for the band edges over many further k-points) on 16 vCPUs (Intel Xeon).", "Together these used 8.4 vCPU-hours."]}}